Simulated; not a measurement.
{"material": "amorphous Lu₀.₈B₀.₂O₁.₅ on GaN", "family": "amorphous insulators on GaN and silicon carbide", "design": {"channel": "GaN", "host": "Lu", "guest": "B", "share": 0.2, "nitrogen": 0}, "what": "one periodic stack of amorphous Lu₀.₈B₀.₂O₁.₅ and GaN(0001), with two interfaces", "formula": "Ga120Lu35B9H18N120O75", "method": "Quenched from the melt with the learned potential PET-MAD, and partly relaxed in r²SCAN with the channel's inner planes held. The barriers use this stack's line-up, HSE06 edges for the channel, and dielectric-dependent PBE0 edges for the vibrating glass. The channel is two mirrored halves, whose backs are capped with hydrogen and face each other across a gap.", "check_against_measurements": {"summary": "Barriers for holes were compared with 18 photoemission values from three groups, mostly of simple oxides on GaN. A change of insulator within one group's values was 0.63 eV off, against 1.03 eV for predicting no change, but among the metal oxides alone it was hardly better than predicting no change. Barriers for electrons failed the same check (1.6 eV off, no better than no change), and oxynitrides, the interface's own dipole and the other properties are unchecked.", "properties": {"barrier for holes": {"bar": "missed, with an error in a change of 0.63 eV, where 0.5 was allowed and predicting no change gives 1.03", "least_change_taken_as_resolved": "0.65 eV"}}, "failed": {"barrier for electrons": "an error in a change of 1.63 eV, against a bar of 0.50 and 1.60 for predicting no change"}}, "known_limit": "Against 12 measured cases on GaN and SiC, ten of this method's conduction edges were within about 0.8 eV, as often high as low. MgO's was about 3 eV too low, and that of an oxide of Al and Ti 1.5 eV too high. So a change in the barrier for electrons between insulators was no better than predicting none.", "caveats": ["By our own rule, a cell is partly crystallised if its cations' strongest Bragg peak is over half a perfect crystal's. Glassy ones have 0.15 to 0.4 of it, and some lie between.", "The hybrid's gaps of these glasses can miss those of real films by about 2 eV either way. Silica's is 9.9 eV against a measured 8.9 (Afanas'ev and Stesmans, 2000), and MgO's barriers on GaN are 2.3 eV for holes and 0.1 for electrons, against a measured 1.2 and 2.8 (Supardan and colleagues, 2019)."], "quench_ps": 13.8, "partly_crystallised": false, "strongest_bragg_peak_of_the_cations": 0.227, "barriers_ev": {"electrons": 1.511, "holes": 1.489}, "r2scan_gap_at_one_k_point_ev": 1.998, "largest_force_left_ev_angstrom": 0.093, "structure_from_learned_potential": {"lattice_angstrom": [[9.567, 5.524, 0.0], [-9.567, 5.524, 0.0], [0.0, 0.0, 45.356]], "sites_fractional": [["Ga", 0.0029, 0.4992, 0.6194], ["Ga", 0.1629, 0.8308, 0.6179], ["Ga", 0.9953, 0.001, 0.6182], ["Ga", 0.1626, 0.3277, 0.6186], ["Ga", 0.329, 0.6629, 0.6149], ["Ga", 0.3269, 0.1604, 0.6184], ["Ga", 0.495, 0.4963, 0.6208], ["Ga", 0.6628, 0.8292, 0.6167], ["Ga", 0.494, 0.9917, 0.6148], ["Ga", 0.6574, 0.3262, 0.6198], ["Ga", 0.8313, 0.6596, 0.6182], ["Ga", 0.8261, 0.1651, 0.6189], ["N", 0.1642, 0.6655, 0.6034], ["N", 0.3297, 0.9959, 0.6035], ["N", 0.1632, 0.1636, 0.6036], ["N", 0.3305, 0.4958, 0.6047], ["N", 0.4974, 0.8272, 0.6018], ["N", 0.4947, 0.3311, 0.6053], ["N", 0.6631, 0.6616, 0.6053], ["N", 0.8268, 0.998, 0.6046], ["N", 0.6598, 0.1628, 0.6042], ["N", 0.83, 0.4911, 0.6052], ["N", 0.9944, 0.8312, 0.6048], ["N", 0.9962, 0.3298, 0.6048], ["Ga", 0.1657, 0.6664, 0.5607], ["Ga", 0.3325, 0.9997, 0.5608], ["Ga", 0.1664, 0.1665, 0.5611], ["Ga", 0.3334, 0.4987, 0.5614], ["Ga", 0.5001, 0.8326, 0.5597], ["Ga", 0.4996, 0.3333, 0.562], ["Ga", 0.6659, 0.6654, 0.5616], ["Ga", 0.8328, 0.0002, 0.5613], ["Ga", 0.6666, 0.1672, 0.5612], ["Ga", 0.833, 0.4983, 0.5619], ["Ga", 0.9991, 0.8332, 0.5615], ["Ga", 0.9997, 0.3331, 0.5617], ["N", 0.0, 0.5, 0.5472], ["N", 0.1667, 0.8333, 0.5472], ["N", 0.0, 0.0, 0.5472], ["N", 0.1667, 0.3333, 0.5472], ["N", 0.3333, 0.6667, 0.5472], ["N", 0.3333, 0.1667, 0.5472], ["N", 0.5, 0.5, 0.5472], ["N", 0.6667, 0.8333, 0.5472], ["N", 0.5, 0.0, 0.5472], ["N", 0.6667, 0.3333, 0.5472], ["N", 0.8333, 0.6667, 0.5472], ["N", 0.8333, 0.1667, 0.5472], ["Ga", 0.0, 0.5, 0.5041], ["Ga", 0.1667, 0.8333, 0.5041], ["Ga", 0.0, 0.0, 0.5041], ["Ga", 0.1667, 0.3333, 0.5041], ["Ga", 0.3333, 0.6667, 0.5041], ["Ga", 0.3333, 0.1667, 0.5041], ["Ga", 0.5, 0.5, 0.5041], ["Ga", 0.6667, 0.8333, 0.5041], ["Ga", 0.5, 0.0, 0.5041], ["Ga", 0.6667, 0.3333, 0.5041], ["Ga", 0.8333, 0.6667, 0.5041], ["Ga", 0.8333, 0.1667, 0.5041], ["N", 0.1667, 0.6667, 0.49], ["N", 0.3333, 1.0, 0.49], ["N", 0.1667, 0.1667, 0.49], ["N", 0.3333, 0.5, 0.49], ["N", 0.5, 0.8333, 0.49], ["N", 0.5, 0.3333, 0.49], ["N", 0.6667, 0.6667, 0.49], ["N", 0.8333, 1.0, 0.49], ["N", 0.6667, 0.1667, 0.49], ["N", 0.8333, 0.5, 0.49], ["N", 0.0, 0.8333, 0.49], ["N", 1.0, 0.3333, 0.49], ["Ga", 0.1667, 0.6667, 0.4468], ["Ga", 0.3333, 1.0, 0.4468], ["Ga", 0.1667, 0.1667, 0.4468], ["Ga", 0.3333, 0.5, 0.4468], ["Ga", 0.5, 0.8333, 0.4468], ["Ga", 0.5, 0.3333, 0.4468], ["Ga", 0.6667, 0.6667, 0.4468], ["Ga", 0.8333, 1.0, 0.4468], ["Ga", 0.6667, 0.1667, 0.4468], ["Ga", 0.8333, 0.5, 0.4468], ["Ga", 0.0, 0.8333, 0.4468], ["Ga", 1.0, 0.3333, 0.4468], ["N", 0.0, 0.5, 0.4327], ["N", 0.1667, 0.8333, 0.4327], ["N", 0.0, 0.0, 0.4327], ["N", 0.1667, 0.3333, 0.4327], ["N", 0.3333, 0.6667, 0.4327], ["N", 0.3333, 0.1667, 0.4327], ["N", 0.5, 0.5, 0.4327], ["N", 0.6667, 0.8333, 0.4327], ["N", 0.5, 0.0, 0.4327], ["N", 0.6667, 0.3333, 0.4327], ["N", 0.8333, 0.6667, 0.4327], ["N", 0.8333, 0.1667, 0.4327], ["Ga", 0.0, 0.5, 0.3896], ["Ga", 0.1667, 0.8333, 0.3896], ["Ga", 0.0, 0.0, 0.3896], ["Ga", 0.1667, 0.3333, 0.3896], ["Ga", 0.3333, 0.6667, 0.3896], ["Ga", 0.3333, 0.1667, 0.3896], ["Ga", 0.5, 0.5, 0.3896], ["Ga", 0.6667, 0.8333, 0.3896], ["Ga", 0.5, 0.0, 0.3896], ["Ga", 0.6667, 0.3333, 0.3896], ["Ga", 0.8333, 0.6667, 0.3896], ["Ga", 0.8333, 0.1667, 0.3896], ["N", 0.1667, 0.6667, 0.3754], ["N", 0.3333, 1.0, 0.3754], ["N", 0.1667, 0.1667, 0.3754], ["N", 0.3333, 0.5, 0.3754], ["N", 0.5, 0.8333, 0.3754], ["N", 0.5, 0.3333, 0.3754], ["N", 0.6667, 0.6667, 0.3754], ["N", 0.8333, 1.0, 0.3754], ["N", 0.6667, 0.1667, 0.3754], ["N", 0.8333, 0.5, 0.3754], ["N", 0.0, 0.8333, 0.3754], ["N", 1.0, 0.3333, 0.3754], ["H", 0.3333, 1.0, 0.353], ["H", 0.1667, 0.1667, 0.353], ["H", 0.3333, 0.5, 0.353], ["H", 0.5, 0.8333, 0.353], ["H", 0.6667, 0.6667, 0.353], ["H", 0.6667, 0.1667, 0.353], ["H", 0.8333, 0.5, 0.353], ["H", 0.0, 0.8333, 0.353], ["H", 1.0, 0.3333, 0.353], ["Ga", 0.9988, 0.4979, 0.0016], ["Ga", 0.1713, 0.835, 0.999], ["Ga", 0.0069, 0.0016, 0.0008], ["Ga", 0.1742, 0.333, 0.0006], ["Ga", 0.3319, 0.6621, 0.9965], ["Ga", 0.3377, 0.166, 0.0004], ["Ga", 0.5065, 0.5067, 0.0027], ["Ga", 0.6731, 0.834, 0.997], ["Ga", 0.5069, 0.0031, 0.9973], ["Ga", 0.6675, 0.3397, 0.9977], ["Ga", 0.8396, 0.6696, 0.0024], ["Ga", 0.8382, 0.1699, 0.0009], ["N", 0.1689, 0.6673, 0.0133], ["N", 0.3391, 0.9993, 0.0132], ["N", 0.1721, 0.1676, 0.015], ["N", 0.3364, 0.5035, 0.0145], ["N", 0.5026, 0.8316, 0.0109], ["N", 0.5017, 0.3351, 0.0143], ["N", 0.6738, 0.6731, 0.015], ["N", 0.8364, 0.0005, 0.0134], ["N", 0.6692, 0.1705, 0.013], ["N", 0.8334, 0.4991, 0.0149], ["N", 0.0078, 0.8364, 0.0148], ["N", 0.0065, 0.3342, 0.0144], ["Ga", 0.1678, 0.6673, 0.0566], ["Ga", 0.3343, 0.9996, 0.0567], ["Ga", 0.1676, 0.167, 0.0576], ["Ga", 0.3334, 0.5011, 0.0573], ["Ga", 0.5004, 0.8328, 0.0555], ["Ga", 0.5006, 0.3332, 0.0572], ["Ga", 0.6678, 0.6685, 0.0576], ["Ga", 0.8331, 0.9993, 0.0568], ["Ga", 0.6664, 0.1672, 0.0564], ["Ga", 0.8326, 0.499, 0.0575], ["Ga", 0.0017, 0.834, 0.0576], ["Ga", 0.001, 0.3333, 0.0574], ["N", 0.0, 0.5, 0.0714], ["N", 0.1667, 0.8333, 0.0714], ["N", 0.0, 0.0, 0.0714], ["N", 0.1667, 0.3333, 0.0714], ["N", 0.3333, 0.6667, 0.0714], ["N", 0.3333, 0.1667, 0.0714], ["N", 0.5, 0.5, 0.0714], ["N", 0.6667, 0.8333, 0.0714], ["N", 0.5, 0.0, 0.0714], ["N", 0.6667, 0.3333, 0.0714], ["N", 0.8333, 0.6667, 0.0714], ["N", 0.8333, 0.1667, 0.0714], ["Ga", 0.0, 0.5, 0.1145], ["Ga", 0.1667, 0.8333, 0.1145], ["Ga", 0.0, 0.0, 0.1145], ["Ga", 0.1667, 0.3333, 0.1145], ["Ga", 0.3333, 0.6667, 0.1145], ["Ga", 0.3333, 0.1667, 0.1145], ["Ga", 0.5, 0.5, 0.1145], ["Ga", 0.6667, 0.8333, 0.1145], ["Ga", 0.5, 0.0, 0.1145], ["Ga", 0.6667, 0.3333, 0.1145], ["Ga", 0.8333, 0.6667, 0.1145], ["Ga", 0.8333, 0.1667, 0.1145], ["N", 0.1667, 0.6667, 0.1286], ["N", 0.3333, 1.0, 0.1286], ["N", 0.1667, 0.1667, 0.1286], ["N", 0.3333, 0.5, 0.1286], ["N", 0.5, 0.8333, 0.1286], ["N", 0.5, 0.3333, 0.1286], ["N", 0.6667, 0.6667, 0.1286], ["N", 0.8333, 1.0, 0.1286], ["N", 0.6667, 0.1667, 0.1286], ["N", 0.8333, 0.5, 0.1286], ["N", 0.0, 0.8333, 0.1286], ["N", 1.0, 0.3333, 0.1286], ["Ga", 0.1667, 0.6667, 0.1718], ["Ga", 0.3333, 1.0, 0.1718], ["Ga", 0.1667, 0.1667, 0.1718], ["Ga", 0.3333, 0.5, 0.1718], ["Ga", 0.5, 0.8333, 0.1718], ["Ga", 0.5, 0.3333, 0.1718], ["Ga", 0.6667, 0.6667, 0.1718], ["Ga", 0.8333, 1.0, 0.1718], ["Ga", 0.6667, 0.1667, 0.1718], ["Ga", 0.8333, 0.5, 0.1718], ["Ga", 0.0, 0.8333, 0.1718], ["Ga", 1.0, 0.3333, 0.1718], ["N", 0.0, 0.5, 0.1859], ["N", 0.1667, 0.8333, 0.1859], ["N", 0.0, 0.0, 0.1859], ["N", 0.1667, 0.3333, 0.1859], ["N", 0.3333, 0.6667, 0.1859], ["N", 0.3333, 0.1667, 0.1859], ["N", 0.5, 0.5, 0.1859], ["N", 0.6667, 0.8333, 0.1859], ["N", 0.5, 0.0, 0.1859], ["N", 0.6667, 0.3333, 0.1859], ["N", 0.8333, 0.6667, 0.1859], ["N", 0.8333, 0.1667, 0.1859], ["Ga", 0.0, 0.5, 0.229], ["Ga", 0.1667, 0.8333, 0.229], ["Ga", 0.0, 0.0, 0.229], ["Ga", 0.1667, 0.3333, 0.229], ["Ga", 0.3333, 0.6667, 0.229], ["Ga", 0.3333, 0.1667, 0.229], ["Ga", 0.5, 0.5, 0.229], ["Ga", 0.6667, 0.8333, 0.229], ["Ga", 0.5, 0.0, 0.229], ["Ga", 0.6667, 0.3333, 0.229], ["Ga", 0.8333, 0.6667, 0.229], ["Ga", 0.8333, 0.1667, 0.229], ["N", 0.1667, 0.6667, 0.2432], ["N", 0.3333, 1.0, 0.2432], ["N", 0.1667, 0.1667, 0.2432], ["N", 0.3333, 0.5, 0.2432], ["N", 0.5, 0.8333, 0.2432], ["N", 0.5, 0.3333, 0.2432], ["N", 0.6667, 0.6667, 0.2432], ["N", 0.8333, 1.0, 0.2432], ["N", 0.6667, 0.1667, 0.2432], ["N", 0.8333, 0.5, 0.2432], ["N", 0.0, 0.8333, 0.2432], ["N", 1.0, 0.3333, 0.2432], ["H", 0.3333, 1.0, 0.2656], ["H", 0.1667, 0.1667, 0.2656], ["H", 0.3333, 0.5, 0.2656], ["H", 0.5, 0.8333, 0.2656], ["H", 0.6667, 0.6667, 0.2656], ["H", 0.6667, 0.1667, 0.2656], ["H", 0.8333, 0.5, 0.2656], ["H", 0.0, 0.8333, 0.2656], ["H", 1.0, 0.3333, 0.2656], ["O", 0.4557, 0.5818, 0.8622], ["O", 0.0251, 0.0104, 0.9606], ["O", 0.154, 0.8526, 0.7202], ["Lu", 0.8769, 0.7884, 0.8697], ["B", 0.4323, 0.9846, 0.7932], ["Lu", 0.4079, 0.3459, 0.865], ["O", 0.8573, 0.3323, 0.8987], ["O", 0.0029, 0.5656, 0.7166], ["Lu", 0.2956, 0.0324, 0.7466], ["O", 0.4944, 0.1746, 0.7171], ["O", 0.9814, 0.962, 0.8997], ["O", 0.7764, 0.9965, 0.7948], ["B", 0.4661, 0.3685, 0.7796], ["B", 0.471, 0.7938, 0.7244], ["O", 0.2922, 0.9514, 0.9042], ["O", 0.9539, 0.6785, 0.843], ["O", 0.4867, 0.494, 0.6626], ["Lu", 0.2058, 0.2827, 0.7473], ["Lu", 0.2275, 0.1192, 0.8126], ["O", 0.2022, 0.3428, 0.9598], ["O", 0.0121, 0.244, 0.9072], ["O", 0.3493, 0.1456, 0.8488], ["O", 0.8893, 0.8324, 0.7043], ["O", 0.4049, 0.6596, 0.805], ["Lu", 0.975, 0.1804, 0.6842], ["O", 0.732, 0.7141, 0.8123], ["O", 0.8547, 0.6754, 0.9621], ["B", 0.6699, 0.3242, 0.847], ["B", 0.4913, 0.8153, 0.6592], ["Lu", 0.5616, 0.6499, 0.7811], ["O", 0.0297, 0.5249, 0.6595], ["O", 0.1576, 0.8328, 0.658], ["O", 0.4972, 0.9432, 0.6551], ["Lu", 0.0016, 0.6562, 0.9367], ["O", 0.9855, 0.4861, 0.9607], ["O", 0.2628, 0.2251, 0.9006], ["Lu", 0.1172, 0.4476, 0.9357], ["Lu", 0.8353, 0.4579, 0.6833], ["Lu", 0.1759, 0.706, 0.6902], ["O", 0.992, 0.0261, 0.6582], ["O", 0.66, 0.3438, 0.9573], ["O", 0.7042, 0.8348, 0.9556], ["Lu", 0.4722, 0.7784, 0.8442], ["Lu", 0.6174, 0.1185, 0.6868], ["B", 0.5477, 0.6058, 0.8846], ["O", 0.9885, 0.754, 0.7852], ["O", 0.3435, 0.6907, 0.7137], ["O", 0.3868, 0.4226, 0.7187], ["O", 0.5219, 0.5269, 0.9625], ["O", 0.4256, 0.232, 0.7748], ["O", 0.5428, 0.9267, 0.7124], ["O", 0.1769, 0.8383, 0.9567], ["O", 0.7167, 0.5171, 0.7137], ["Lu", 0.8711, 0.0221, 0.9363], ["Lu", 0.1232, 0.9749, 0.6833], ["O", 0.4749, 0.0005, 0.7644], ["O", 0.738, 0.0562, 0.9043], ["Lu", 0.6845, 0.0101, 0.7554], ["O", 0.6713, 0.7268, 0.889], ["O", 0.8099, 0.171, 0.6595], ["O", 0.2278, 0.1418, 0.7145], ["O", 0.3585, 0.6937, 0.6571], ["Lu", 0.6827, 0.6532, 0.686], ["Lu", 0.6982, 0.2023, 0.9363], ["O", 0.8524, 0.4928, 0.7663], ["Lu", 0.6523, 0.3141, 0.7503], ["Lu", 0.9703, 0.5219, 0.8695], ["Lu", 0.9298, 0.6876, 0.7405], ["Lu", 0.2923, 0.4909, 0.689], ["O", 0.301, 0.6459, 0.9555], ["O", 0.5197, 0.0093, 0.9557], ["O", 0.2993, 0.8078, 0.8476], ["O", 0.8572, 0.0209, 0.7231], ["O", 0.2925, 0.9565, 0.7963], ["Lu", 0.959, 0.3856, 0.7482], ["Lu", 0.2186, 0.4591, 0.8132], ["Lu", 0.1377, 0.7429, 0.8171], ["O", 0.12, 0.5986, 0.9048], ["O", 0.6047, 0.4672, 0.7769], ["O", 0.0974, 0.3443, 0.7158], ["Lu", 0.3764, 0.3496, 0.9398], ["O", 0.6125, 0.4094, 0.8445], ["O", 0.6333, 0.3003, 0.661], ["O", 0.9225, 0.2221, 0.8594], ["O", 0.5167, 0.9945, 0.816], ["O", 0.5183, 0.493, 0.903], ["O", 0.1613, 0.33, 0.6589], ["O", 0.5038, 0.8877, 0.891], ["O", 0.8069, 0.813, 0.7516], ["Lu", 0.9089, 0.907, 0.7946], ["O", 0.6804, 0.9575, 0.8556], ["O", 0.3372, 0.1647, 0.9595], ["O", 0.784, 0.2792, 0.7143], ["O", 0.2236, 0.2938, 0.8379], ["O", 0.8741, 0.6398, 0.9], ["B", 0.9126, 0.2513, 0.889], ["O", 0.0964, 0.5404, 0.8295], ["Lu", 0.4078, 0.01, 0.8654], ["Lu", 0.7971, 0.5567, 0.8083], ["B", 0.6458, 0.9673, 0.8844], ["Lu", 0.3616, 0.839, 0.9316], ["O", 0.8101, 0.6244, 0.6581], ["Lu", 0.6926, 0.651, 0.9358], ["Lu", 0.0744, 0.1473, 0.872], ["O", 0.1229, 0.074, 0.7708], ["O", 0.3721, 0.4121, 0.7839], ["O", 0.8444, 0.1749, 0.96], ["O", 0.6106, 0.8034, 0.6586], ["O", 0.1032, 0.3654, 0.7756], ["O", 0.7592, 0.2177, 0.7722], ["B", 0.8529, 0.8949, 0.7266], ["Lu", 0.4304, 0.2901, 0.6897], ["O", 0.5424, 0.7687, 0.7461], ["Lu", 0.1807, 0.0202, 0.9308], ["Lu", 0.7507, 0.14, 0.8246], ["O", 0.3092, 0.1364, 0.6582], ["O", 0.7975, 0.3746, 0.8321], ["O", 0.618, 0.1958, 0.8595], ["O", 0.0286, 0.9868, 0.8358]]}, "structure_after_r2scan": {"lattice_angstrom": [[9.567, 5.524, 0.0], [-9.567, 5.524, 0.0], [0.0, 0.0, 45.356]], "sites_fractional": [["Ga", 0.0031, 0.4996, 0.6199], ["Ga", 0.1626, 0.8314, 0.6184], ["Ga", 0.9944, 0.0016, 0.6188], ["Ga", 0.162, 0.3276, 0.619], ["Ga", 0.3282, 0.6632, 0.6153], ["Ga", 0.3261, 0.1603, 0.6186], ["Ga", 0.4941, 0.4964, 0.621], ["Ga", 0.6625, 0.8291, 0.6173], ["Ga", 0.4938, 0.9919, 0.6148], ["Ga", 0.6564, 0.3264, 0.6199], ["Ga", 0.8309, 0.6595, 0.6191], ["Ga", 0.8255, 0.1661, 0.6192], ["N", 0.1639, 0.6662, 0.6037], ["N", 0.3293, 0.996, 0.6037], ["N", 0.1624, 0.1635, 0.6038], ["N", 0.3297, 0.4963, 0.6049], ["N", 0.4972, 0.8269, 0.602], ["N", 0.4938, 0.3313, 0.6054], ["N", 0.6632, 0.6619, 0.6056], ["N", 0.826, 0.9985, 0.6049], ["N", 0.6593, 0.1631, 0.6042], ["N", 0.8298, 0.4917, 0.6056], ["N", 0.9939, 0.8316, 0.6053], ["N", 0.996, 0.3302, 0.6049], ["Ga", 0.1657, 0.6666, 0.5609], ["Ga", 0.3323, 0.9998, 0.5609], ["Ga", 0.1663, 0.1666, 0.5613], ["Ga", 0.3332, 0.4987, 0.5615], ["Ga", 0.5001, 0.8325, 0.5598], ["Ga", 0.4994, 0.3333, 0.5621], ["Ga", 0.666, 0.6655, 0.5619], ["Ga", 0.8327, 0.0003, 0.5615], ["Ga", 0.6666, 0.1673, 0.5612], ["Ga", 0.833, 0.4984, 0.5621], ["Ga", 0.999, 0.8333, 0.5619], ["Ga", 0.9997, 0.3333, 0.5619], ["N", 0.0, 0.5, 0.5472], ["N", 0.1667, 0.8333, 0.5472], ["N", 0.0, 0.0, 0.5472], ["N", 0.1667, 0.3333, 0.5472], ["N", 0.3333, 0.6667, 0.5472], ["N", 0.3333, 0.1667, 0.5472], ["N", 0.5, 0.5, 0.5472], ["N", 0.6667, 0.8333, 0.5472], ["N", 0.5, 0.0, 0.5472], ["N", 0.6667, 0.3333, 0.5472], ["N", 0.8333, 0.6667, 0.5472], ["N", 0.8333, 0.1667, 0.5472], ["Ga", 0.0, 0.5, 0.5041], ["Ga", 0.1667, 0.8333, 0.5041], ["Ga", 0.0, 0.0, 0.5041], ["Ga", 0.1667, 0.3333, 0.5041], ["Ga", 0.3333, 0.6667, 0.5041], ["Ga", 0.3333, 0.1667, 0.5041], ["Ga", 0.5, 0.5, 0.5041], ["Ga", 0.6667, 0.8333, 0.5041], ["Ga", 0.5, 0.0, 0.5041], ["Ga", 0.6667, 0.3333, 0.5041], ["Ga", 0.8333, 0.6667, 0.5041], ["Ga", 0.8333, 0.1667, 0.5041], ["N", 0.1667, 0.6667, 0.49], ["N", 0.3333, 1.0, 0.49], ["N", 0.1667, 0.1667, 0.49], ["N", 0.3333, 0.5, 0.49], ["N", 0.5, 0.8333, 0.49], ["N", 0.5, 0.3333, 0.49], ["N", 0.6667, 0.6667, 0.49], ["N", 0.8333, 1.0, 0.49], ["N", 0.6667, 0.1667, 0.49], ["N", 0.8333, 0.5, 0.49], ["N", 0.0, 0.8333, 0.49], ["N", 1.0, 0.3333, 0.49], ["Ga", 0.1667, 0.6667, 0.4468], ["Ga", 0.3333, 1.0, 0.4468], ["Ga", 0.1667, 0.1667, 0.4468], ["Ga", 0.3333, 0.5, 0.4468], ["Ga", 0.5, 0.8333, 0.4468], ["Ga", 0.5, 0.3333, 0.4468], ["Ga", 0.6667, 0.6667, 0.4468], ["Ga", 0.8333, 1.0, 0.4468], ["Ga", 0.6667, 0.1667, 0.4468], ["Ga", 0.8333, 0.5, 0.4468], ["Ga", 0.0, 0.8333, 0.4468], ["Ga", 1.0, 0.3333, 0.4468], ["N", 0.0, 0.5, 0.4327], ["N", 0.1667, 0.8333, 0.4327], ["N", 0.0, 0.0, 0.4327], ["N", 0.1667, 0.3333, 0.4327], ["N", 0.3333, 0.6667, 0.4327], ["N", 0.3333, 0.1667, 0.4327], ["N", 0.5, 0.5, 0.4327], ["N", 0.6667, 0.8333, 0.4327], ["N", 0.5, 0.0, 0.4327], ["N", 0.6667, 0.3333, 0.4327], ["N", 0.8333, 0.6667, 0.4327], ["N", 0.8333, 0.1667, 0.4327], ["Ga", 0.0, 0.5, 0.3896], ["Ga", 0.1667, 0.8333, 0.3896], ["Ga", 0.0, 0.0, 0.3896], ["Ga", 0.1667, 0.3333, 0.3896], ["Ga", 0.3333, 0.6667, 0.3896], ["Ga", 0.3333, 0.1667, 0.3896], ["Ga", 0.5, 0.5, 0.3896], ["Ga", 0.6667, 0.8333, 0.3896], ["Ga", 0.5, 0.0, 0.3896], ["Ga", 0.6667, 0.3333, 0.3896], ["Ga", 0.8333, 0.6667, 0.3896], ["Ga", 0.8333, 0.1667, 0.3896], ["N", 0.1667, 0.6667, 0.3754], ["N", 0.3333, 1.0, 0.3754], ["N", 0.1667, 0.1667, 0.3754], ["N", 0.3333, 0.5, 0.3754], ["N", 0.5, 0.8333, 0.3754], ["N", 0.5, 0.3333, 0.3754], ["N", 0.6667, 0.6667, 0.3754], ["N", 0.8333, 1.0, 0.3754], ["N", 0.6667, 0.1667, 0.3754], ["N", 0.8333, 0.5, 0.3754], ["N", 0.0, 0.8333, 0.3754], ["N", 1.0, 0.3333, 0.3754], ["H", 0.3333, 1.0, 0.353], ["H", 0.1667, 0.1667, 0.353], ["H", 0.3333, 0.5, 0.353], ["H", 0.5, 0.8333, 0.353], ["H", 0.6667, 0.6667, 0.353], ["H", 0.6667, 0.1667, 0.353], ["H", 0.8333, 0.5, 0.353], ["H", 0.0, 0.8333, 0.353], ["H", 1.0, 0.3333, 0.353], ["Ga", 0.0003, 0.5005, 0.0016], ["Ga", 0.1716, 0.8376, 0.9988], ["Ga", 0.0072, 0.0043, 0.0009], ["Ga", 0.1754, 0.3362, 0.0008], ["Ga", 0.3343, 0.6661, 0.9971], ["Ga", 0.3379, 0.1684, 0.0007], ["Ga", 0.508, 0.5095, 0.0033], ["Ga", 0.6748, 0.8373, 0.9978], ["Ga", 0.5074, 0.0048, 0.9974], ["Ga", 0.6678, 0.3404, 0.9981], ["Ga", 0.8398, 0.6708, 0.0029], ["Ga", 0.8385, 0.172, 0.001], ["N", 0.1701, 0.6703, 0.0133], ["N", 0.3395, 0.0014, 0.0132], ["N", 0.1726, 0.17, 0.0151], ["N", 0.3378, 0.5063, 0.0147], ["N", 0.5043, 0.8346, 0.0114], ["N", 0.5024, 0.3372, 0.0146], ["N", 0.6753, 0.6758, 0.0155], ["N", 0.8379, 0.0036, 0.0138], ["N", 0.6696, 0.1717, 0.0133], ["N", 0.8344, 0.5004, 0.015], ["N", 0.0084, 0.8386, 0.0147], ["N", 0.0073, 0.3365, 0.0143], ["Ga", 0.1678, 0.6678, 0.0566], ["Ga", 0.3343, 0.9998, 0.0566], ["Ga", 0.1675, 0.1673, 0.0575], ["Ga", 0.3334, 0.5014, 0.0573], ["Ga", 0.5005, 0.8333, 0.0556], ["Ga", 0.5006, 0.3334, 0.0573], ["Ga", 0.668, 0.6688, 0.0578], ["Ga", 0.8334, 0.9998, 0.0569], ["Ga", 0.6663, 0.1673, 0.0565], ["Ga", 0.8327, 0.4991, 0.0575], ["Ga", 0.0019, 0.8344, 0.0574], ["Ga", 0.0011, 0.3336, 0.0573], ["N", 0.0, 0.5, 0.0714], ["N", 0.1667, 0.8333, 0.0714], ["N", 0.0, 0.0, 0.0714], ["N", 0.1667, 0.3333, 0.0714], ["N", 0.3333, 0.6667, 0.0714], ["N", 0.3333, 0.1667, 0.0714], ["N", 0.5, 0.5, 0.0714], ["N", 0.6667, 0.8333, 0.0714], ["N", 0.5, 0.0, 0.0714], ["N", 0.6667, 0.3333, 0.0714], ["N", 0.8333, 0.6667, 0.0714], ["N", 0.8333, 0.1667, 0.0714], ["Ga", 0.0, 0.5, 0.1145], ["Ga", 0.1667, 0.8333, 0.1145], ["Ga", 0.0, 0.0, 0.1145], ["Ga", 0.1667, 0.3333, 0.1145], ["Ga", 0.3333, 0.6667, 0.1145], ["Ga", 0.3333, 0.1667, 0.1145], ["Ga", 0.5, 0.5, 0.1145], ["Ga", 0.6667, 0.8333, 0.1145], ["Ga", 0.5, 0.0, 0.1145], ["Ga", 0.6667, 0.3333, 0.1145], ["Ga", 0.8333, 0.6667, 0.1145], ["Ga", 0.8333, 0.1667, 0.1145], ["N", 0.1667, 0.6667, 0.1286], ["N", 0.3333, 1.0, 0.1286], ["N", 0.1667, 0.1667, 0.1286], ["N", 0.3333, 0.5, 0.1286], ["N", 0.5, 0.8333, 0.1286], ["N", 0.5, 0.3333, 0.1286], ["N", 0.6667, 0.6667, 0.1286], ["N", 0.8333, 1.0, 0.1286], ["N", 0.6667, 0.1667, 0.1286], ["N", 0.8333, 0.5, 0.1286], ["N", 0.0, 0.8333, 0.1286], ["N", 1.0, 0.3333, 0.1286], ["Ga", 0.1667, 0.6667, 0.1718], ["Ga", 0.3333, 1.0, 0.1718], ["Ga", 0.1667, 0.1667, 0.1718], ["Ga", 0.3333, 0.5, 0.1718], ["Ga", 0.5, 0.8333, 0.1718], ["Ga", 0.5, 0.3333, 0.1718], ["Ga", 0.6667, 0.6667, 0.1718], ["Ga", 0.8333, 1.0, 0.1718], ["Ga", 0.6667, 0.1667, 0.1718], ["Ga", 0.8333, 0.5, 0.1718], ["Ga", 0.0, 0.8333, 0.1718], ["Ga", 1.0, 0.3333, 0.1718], ["N", 0.0, 0.5, 0.1859], ["N", 0.1667, 0.8333, 0.1859], ["N", 0.0, 0.0, 0.1859], ["N", 0.1667, 0.3333, 0.1859], ["N", 0.3333, 0.6667, 0.1859], ["N", 0.3333, 0.1667, 0.1859], ["N", 0.5, 0.5, 0.1859], ["N", 0.6667, 0.8333, 0.1859], ["N", 0.5, 0.0, 0.1859], ["N", 0.6667, 0.3333, 0.1859], ["N", 0.8333, 0.6667, 0.1859], ["N", 0.8333, 0.1667, 0.1859], ["Ga", 0.0, 0.5, 0.229], ["Ga", 0.1667, 0.8333, 0.229], ["Ga", 0.0, 0.0, 0.229], ["Ga", 0.1667, 0.3333, 0.229], ["Ga", 0.3333, 0.6667, 0.229], ["Ga", 0.3333, 0.1667, 0.229], ["Ga", 0.5, 0.5, 0.229], ["Ga", 0.6667, 0.8333, 0.229], ["Ga", 0.5, 0.0, 0.229], ["Ga", 0.6667, 0.3333, 0.229], ["Ga", 0.8333, 0.6667, 0.229], ["Ga", 0.8333, 0.1667, 0.229], ["N", 0.1667, 0.6667, 0.2432], ["N", 0.3333, 1.0, 0.2432], ["N", 0.1667, 0.1667, 0.2432], ["N", 0.3333, 0.5, 0.2432], ["N", 0.5, 0.8333, 0.2432], ["N", 0.5, 0.3333, 0.2432], ["N", 0.6667, 0.6667, 0.2432], ["N", 0.8333, 1.0, 0.2432], ["N", 0.6667, 0.1667, 0.2432], ["N", 0.8333, 0.5, 0.2432], ["N", 0.0, 0.8333, 0.2432], ["N", 1.0, 0.3333, 0.2432], ["H", 0.3333, 1.0, 0.2656], ["H", 0.1667, 0.1667, 0.2656], ["H", 0.3333, 0.5, 0.2656], ["H", 0.5, 0.8333, 0.2656], ["H", 0.6667, 0.6667, 0.2656], ["H", 0.6667, 0.1667, 0.2656], ["H", 0.8333, 0.5, 0.2656], ["H", 0.0, 0.8333, 0.2656], ["H", 1.0, 0.3333, 0.2656], ["O", 0.4592, 0.6027, 0.8642], ["O", 0.024, 0.0154, 0.9607], ["O", 0.1552, 0.8561, 0.7209], ["Lu", 0.8771, 0.8005, 0.8678], ["B", 0.435, 1.0, 0.7937], ["Lu", 0.4151, 0.3679, 0.8659], ["O", 0.8664, 0.3503, 0.8985], ["O", 0.9998, 0.5669, 0.7172], ["Lu", 0.2993, 0.04, 0.7467], ["O", 0.4936, 0.1774, 0.717], ["O", 0.9862, 0.9744, 0.899], ["O", 0.7475, 0.967, 0.7926], ["B", 0.4697, 0.3843, 0.7806], ["B", 0.4716, 0.7973, 0.724], ["O", 0.3065, 0.9748, 0.905], ["O", 0.9657, 0.6943, 0.8429], ["O", 0.4842, 0.4944, 0.6627], ["Lu", 0.2034, 0.2871, 0.7468], ["Lu", 0.244, 0.1565, 0.8117], ["O", 0.2066, 0.3519, 0.9603], ["O", 0.0158, 0.2575, 0.9073], ["O", 0.3596, 0.1703, 0.8481], ["O", 0.8857, 0.831, 0.7048], ["O", 0.42, 0.6714, 0.8056], ["Lu", 0.9726, 0.1831, 0.6845], ["O", 0.7626, 0.7424, 0.8188], ["O", 0.8524, 0.6737, 0.9628], ["B", 0.6791, 0.3405, 0.8485], ["B", 0.491, 0.8163, 0.659], ["Lu", 0.6063, 0.7141, 0.7847], ["O", 0.03, 0.5263, 0.66], ["O", 0.1579, 0.8349, 0.6585], ["O", 0.4986, 0.9447, 0.655], ["Lu", 0.9999, 0.6606, 0.9366], ["O", 0.9917, 0.4924, 0.9609], ["O", 0.2692, 0.2394, 0.9009], ["Lu", 0.1266, 0.4601, 0.9354], ["Lu", 0.8349, 0.4565, 0.6833], ["Lu", 0.1743, 0.7076, 0.6908], ["O", 0.9893, 0.0271, 0.6588], ["O", 0.6576, 0.341, 0.9579], ["O", 0.7093, 0.8426, 0.9568], ["Lu", 0.4679, 0.7923, 0.8447], ["Lu", 0.6132, 0.1206, 0.6865], ["B", 0.5535, 0.625, 0.8858], ["O", 0.993, 0.7665, 0.785], ["O", 0.342, 0.693, 0.7143], ["O", 0.3844, 0.425, 0.7187], ["O", 0.5275, 0.5333, 0.9634], ["O", 0.4568, 0.2563, 0.7739], ["O", 0.5371, 0.9312, 0.7124], ["O", 0.1748, 0.8435, 0.9563], ["O", 0.7074, 0.5075, 0.7141], ["Lu", 0.8714, 0.0275, 0.9356], ["Lu", 0.1227, 0.9775, 0.6835], ["O", 0.4755, 0.0042, 0.7651], ["O", 0.7362, 0.0602, 0.9046], ["Lu", 0.684, 0.0247, 0.7536], ["O", 0.678, 0.7444, 0.8906], ["O", 0.8101, 0.1778, 0.6597], ["O", 0.227, 0.1452, 0.7144], ["O", 0.3575, 0.6952, 0.6575], ["Lu", 0.6785, 0.6496, 0.6869], ["Lu", 0.6954, 0.2023, 0.9356], ["O", 0.8484, 0.5008, 0.7671], ["Lu", 0.6545, 0.3287, 0.7491], ["Lu", 0.984, 0.5417, 0.8695], ["Lu", 0.9338, 0.6962, 0.7409], ["Lu", 0.2907, 0.493, 0.689], ["O", 0.3069, 0.6551, 0.9563], ["O", 0.5181, 0.0099, 0.9561], ["O", 0.2988, 0.8272, 0.8481], ["O", 0.8581, 0.0225, 0.7238], ["O", 0.2976, 0.9775, 0.7964], ["Lu", 0.957, 0.39, 0.7491], ["Lu", 0.2278, 0.4739, 0.8122], ["Lu", 0.1445, 0.7597, 0.8163], ["O", 0.1335, 0.6175, 0.9055], ["O", 0.5981, 0.5039, 0.7809], ["O", 0.0941, 0.3499, 0.7158], ["Lu", 0.3809, 0.3569, 0.9405], ["O", 0.6241, 0.4279, 0.8472], ["O", 0.6315, 0.3025, 0.6611], ["O", 0.924, 0.2325, 0.8593], ["O", 0.518, 0.015, 0.8173], ["O", 0.5228, 0.5102, 0.9041], ["O", 0.1596, 0.3301, 0.6592], ["O", 0.5032, 0.8946, 0.8909], ["O", 0.8116, 0.8155, 0.7526], ["Lu", 0.9284, 0.9266, 0.7945], ["O", 0.679, 0.9669, 0.8552], ["O", 0.3348, 0.1699, 0.96], ["O", 0.7809, 0.2736, 0.7155], ["O", 0.2293, 0.319, 0.8406], ["O", 0.8824, 0.655, 0.899], ["B", 0.9215, 0.2704, 0.8885], ["O", 0.1104, 0.5597, 0.8294], ["Lu", 0.4129, 0.0318, 0.8652], ["Lu", 0.8, 0.5683, 0.8096], ["B", 0.6454, 0.9741, 0.8842], ["Lu", 0.3591, 0.8432, 0.9306], ["O", 0.8092, 0.6237, 0.6591], ["Lu", 0.6951, 0.6612, 0.9363], ["Lu", 0.0804, 0.1627, 0.8719], ["O", 0.1303, 0.0826, 0.7706], ["O", 0.3464, 0.3793, 0.787], ["O", 0.8401, 0.1753, 0.9603], ["O", 0.6095, 0.803, 0.6592], ["O", 0.1008, 0.3698, 0.776], ["O", 0.7634, 0.225, 0.7744], ["B", 0.8515, 0.8957, 0.727], ["Lu", 0.4287, 0.2925, 0.6897], ["O", 0.5485, 0.7756, 0.7446], ["Lu", 0.1807, 0.0287, 0.9302], ["Lu", 0.7496, 0.1517, 0.8247], ["O", 0.3074, 0.1374, 0.6584], ["O", 0.8047, 0.3887, 0.833], ["O", 0.6267, 0.2114, 0.861], ["O", 0.0422, 0.0148, 0.8345]]}, "definitions": "The barrier for holes is the channel's valence edge less the insulator's, and that for electrons is the insulator's conduction edge less the channel's. By our own rule, the glass's valence edge passes over one filled level for every 20 anions, which in oxides usually puts it 0.2 to 0.7 eV under the highest, and with nitrogen can put it further. Its conduction edge passes over up to as many empty levels that are spread over fewer than ten atoms.", "run_times": ["r²SCAN and HSE06 on the channel's crystal (4 atoms): 11 s on 16 vCPUs (Intel Xeon).", "melt, quench and vibrations of the glass with PET-MAD, 6 runs (100 atoms): 1,889 to 2,321 s each on 4 vCPUs (AMD EPYC).", "r²SCAN relaxation of the glass in the DFT code, 6 runs (100 atoms): 210 to 1,220 s each on 16 vCPUs (AMD EPYC, Intel Xeon).", "levels of the glass in the DFT code, once with HSE06 and twice with dielectric-dependent PBE0, 6 runs (100 atoms): 489 to 1,561 s each on 16 vCPUs (Intel Xeon).", "melt and quench of the insulator on the channel with PET-MAD, 10 runs (287 atoms): 916 to 2,690 s each on 16 vCPUs (AMD EPYC, Intel Xeon).", "r²SCAN relaxation of the stack in the DFT code, 10 runs (377 atoms): 403 to 1,045 s each on 16 vCPUs (Intel Xeon)."]}